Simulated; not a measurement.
{"step": "CH3NCH* → CH3NC* + H*", "face": "δ-Ni₂Si(100)", "about": "Part of a network of reactions for the thermal atomic layer deposition of Ni2Si on itself. The slab was cut from the crystal at rev-vdW-DF2's lattice (a = 5.016, b = 3.715, c = 7.040 Å), and is 6.9 Å thick, with its lowest 44% of atoms held and Ni outermost. In rev-vdW-DF2 it had the lowest surface energy, by only 1 to 3%, of 57 endings of 9 low-index faces that aren't polar, each in its smallest cell, at chemical potentials midway between those of the film's equilibria with its two neighbouring solids. In rev-vdW-DF2's tests of this slab with Cl, CO and an adatom, a finer k-mesh than the energies' moved an energy of adsorption by up to 0.007 eV (0.5%), a wider cell (where the site was the same) by 0.009 eV (0.7%), and more held layers by 0.07 eV (5.0%), where the percentages are of those energies' mean size. The film is taken to be this form of the crystal, though it may grow in another, or be amorphous.", "method": "Plane-wave PAW DFT in our DFT code. rev-vdW-DF2 made the structures and vibrations, from starts that learned potentials proposed, and r²SCAN+rVV10, optB88-vdW and RPBE are single points on those structures. optB88-vdW is close kin to rev-vdW-DF2, so their agreement shows little, and RPBE has no dispersion, so it binds large fragments too weakly. A star marks what is adsorbed. Each fragment is alone in its cell on a clean face, where a film that grows is crowded and rough. Energies are electronic, with no zero-point energy unless they say so. The slab is Ni48Si24, with its lowest 32 atoms held, in a cell of 1.05 nm² by 25 Å, with a dipole correction. Its k-mesh is 2×2 shifted for structures and 3×3 for energies, which are extrapolated from a Gaussian smearing of 0.2 eV. Each energy had a search for lower electronic states. rev-vdW-DF2's also tested for a magnet, and the other methods have spin only where it found one. Wavenumbers are with the slab held still, so by the reduced mass the stretch of a bond to one of its atoms is too low, by up to about half where that atom is much the lighter. Reactants and products are each at their lowest found, and apart, from runs that aren't among those timed here. Atoms count as bonded within 1.22 times the sum of their covalent radii plus 0.1 Å, and hollows of different stacking aren't told apart.", "search": "The learned potential PET-MAD began 18 scans and 40 guesses with the bonds half made, and refined the lowest, which it also tried at 24 other places. Another learned potential climbed from 32 copies of the lowest tops. DFT tried 3 of the lowest paths, and a lower one may exist. Moves between sites and conformers are taken to be faster than the step. One calculator jumped between all these structures, which is the likely cause of any warning on its trajectory's energy.", "known_errors": ["Against 15 barriers of small molecules on Ru, Rh, Ir and NiAl, derived from measurements (three are those of functionals that match molecular beams, one of them RPBE), the mean absolute error was 0.41 eV (46% of the mean size) in rev-vdW-DF2, 0.50 (55%) in r²SCAN+rVV10, 0.35 (39%) in optB88-vdW and 0.16 (18%) in RPBE. On average rev-vdW-DF2 put the 7 from the gas 0.56 eV (77%) too low, the 5 splittings on the surface 0.29 eV (31%) too low and the 3 recombinations 0.28 eV (22%) too high. In rev-vdW-DF2, 29 differences between them of over 0.2 eV (0.87 on average) were 58% off, and 86% had the right sign. So rev-vdW-DF2 missed our pass mark (0.2 eV and 25%, with differences under 50% off and 85% right in sign). RPBE met it. Trends between faces are barely tested. No measured case had a halogen, a precursor or a large ligand, or was on Mo or a silicide.", "A random 162 steps were searched again on PET-MAD alone, about three times as hard and from another seed. In rev-vdW-DF2 its top was over 0.1 eV lower (about 14% of a typical barrier) in 24, and that much higher in 11. Only 10 of the lower ones were converged saddles that lead to the products, and those were at most 0.5 eV lower.", "As a test of the program alone, VASP made r²SCAN+rVV10 single points on the same structures for 1099 steps of smaller fragments without spin. Its barriers differed from our DFT code's by a mean 0.004 eV (0.6% of their mean size), and by at most 0.03."], "outcome": "The top is a saddle that was converged on DFT's forces, with a negative curvature along its mode. DFT relaxations from its two sides gave the structures before and after it. Those could stop at 0.05 eV/Å, so either may be a shelf and no true minimum.", "top_above_the_reactants_eV": {"rev-vdW-DF2": 1.0, "r²SCAN+rVV10": 0.94, "optB88-vdW": 1.13, "RPBE": 1.12, "range": "0.19 eV, 18% of their mean size (0.19 eV without RPBE)"}, "reaction_energy_eV": {"rev-vdW-DF2": 0.29, "r²SCAN+rVV10": 0.24, "optB88-vdW": 0.36, "RPBE": 0.28, "range": "0.12 eV, 41% of their mean size (0.12 eV without RPBE)", "signs": "agree"}, "rates": {"about": "By transition-state theory, at kT/h over the highest in free energy of the top and the two sides, with no tunnelling, diffusion or count of equivalent paths. Where two fragments meet, a constant is per site, and is to be multiplied by both coverages. The adsorbate's atoms vibrate harmonically on a rigid slab, with imaginary modes and those under 50 cm⁻¹ raised to that, which understates the entropy of what is loosely bound.", "°C": [200, 300, 400], "forward": {"rev-vdW-DF2_zero_point_change_to_the_top_eV": -0.16, "rev-vdW-DF2_prefactor_over_the_top_at_300_°C_per_s": "2.1e+13", "log10_rate_constant_per_s": {"rev-vdW-DF2": [4.3, 6.0, 7.1], "r²SCAN+rVV10": [4.8, 6.4, 7.5], "optB88-vdW": [2.8, 4.7, 6.1], "RPBE": [2.9, 4.8, 6.2], "range": [2.0, 1.7, 1.4], "range_without_RPBE": [2.0, 1.7, 1.4]}}, "backward": {"rev-vdW-DF2_zero_point_change_to_the_top_eV": -0.02, "rev-vdW-DF2_prefactor_over_the_top_at_300_°C_per_s": "4.4e+12", "log10_rate_constant_per_s": {"rev-vdW-DF2": [5.3, 6.6, 7.6], "r²SCAN+rVV10": [5.3, 6.6, 7.5], "optB88-vdW": [4.6, 6.0, 7.0], "RPBE": [3.8, 5.4, 6.5], "range": [1.5, 1.2, 1.1], "range_without_RPBE": [0.7, 0.6, 0.6]}}}, "in_rev-vdW-DF2": {"apart": {"CH3NCH*": "C to 1 Ni; N to 1 Ni", "CH3NC*": "C to 1 Ni; N to 1 Ni", "H*": "H to 2 Ni"}, "along_the_path": {"before": {"eV_against_the_top_on_the_structures_mesh": -1.03, "parting_C1–H2_Å": 1.11, "bonded": "C to 1 Ni; N to 1 Ni"}, "top": {"eV_against_the_top_on_the_structures_mesh": 0.0, "parting_C1–H2_Å": 1.58, "bonded": "C to 3 Ni; H to 1 Ni; N to 1 Ni"}, "after": {"eV_against_the_top_on_the_structures_mesh": -0.59, "parting_C1–H2_Å": 2.66, "bonded": "C to 2 Ni; H to 2 Ni; N to 1 Ni"}}, "at_the_top": {"bonds_to_the_slab_Å": {"C1–Ni(s)": [1.8, 2.12, 2.33], "H2–Ni(s)": [1.53], "N3–Ni(s)": [1.95]}, "own_bonds_Å": {"C1–N3": 1.26, "N3–C4": 1.45, "C4–H5": 1.1, "C4–H6": 1.1, "C4–H7": 1.1}, "bader_charge_e": -0.44, "bader_charges_e": {"C1": 0.39, "H2": -0.07, "N3": -1.23, "C4": 0.35, "H5": 0.04, "H6": 0.04, "H7": 0.03}, "work_function_eV": {"clean": 4.95, "with_it": 4.35}, "d_band_centre_of_the_bonded_atoms_when_clean_eV": -1.52, "largest_move_of_a_slab_atom_Å": 0.52, "wavenumbers_cm-1": "609i 62 121 151 172 270 330 356 419 633 968 1081 1108 1375 1417 1438 1639 1796 2923 2996 3022", "structure_Å": "C1 0.00 0.00 0.81; H2 -0.80 1.13 1.58; N3 0.79 -0.60 1.60; C4 1.10 -0.27 2.97; H5 1.12 -1.19 3.58; H6 2.11 0.19 3.01; H7 0.36 0.44 3.37; Ni(s) -0.31 -0.69 -1.17; Ni(s) -0.99 1.30 0.08; Ni(s) 1.77 -1.32 0.07"}}, "run_times": ["a search for a fragment's poses with the learned potential PET-MAD (79 atoms): 1,458 s on 16 vCPUs (Intel Xeon).", "a search for a step's saddles with the learned potential PET-MAD (79 atoms): 2,646 s on 16 vCPUs (Intel Xeon).", "rev-vdW-DF2 search for a saddle and its ends in our DFT code, with the learned potential PET-MAD choosing the steps, 2 runs (79 atoms): 498 to 2,079 s each on 16 vCPUs (AMD EPYC, Intel Xeon).", "rev-vdW-DF2 relaxation of a slab in our DFT code (72 atoms): 23 s on 16 vCPUs (AMD EPYC).", "rev-vdW-DF2 single point on a slab in our DFT code, with a search for lower electronic states, 3 runs (72 to 79 atoms): 17 to 220 s each on 16 vCPUs (AMD EPYC).", "r²SCAN+rVV10 single point on a slab in our DFT code, with a search for lower electronic states, 2 runs (72 to 79 atoms): 100 to 227 s each on 16 vCPUs (AMD EPYC, Intel Xeon).", "optB88-vdW single point on a slab in our DFT code, with a search for lower electronic states, 2 runs (72 to 79 atoms): 37 to 51 s each on 16 vCPUs (AMD EPYC).", "RPBE single point on a slab in our DFT code, with a search for lower electronic states, 2 runs (72 to 79 atoms): 30 to 39 s each on 16 vCPUs (AMD EPYC).", "searches for saddles and their ends with a learned potential, and not DFT (79 atoms): 29 s on one shared H100.", "rev-vdW-DF2 force constants of an adsorbate by finite differences in our DFT code, 2 runs (79 atoms): 313 to 414 s each on 16 vCPUs (AMD EPYC, Intel Xeon)."]}